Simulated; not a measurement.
{"formula": "Cs3AsBr6", "space_group": "P2_1/c", "property": "electric field gradients and quadrupole couplings", "method": {"name": "r²SCAN+rVV10", "program": "dft", "known_error": "In our tests on 74 crystals, 83 quadrupole couplings of various elements lay typically 10% from the measured ones, and within 25% four times in five, though small ones can be far off."}, "notes": ["The gradients are for atoms at rest. Vzz is the tensor's principal value of largest size. A coupling is the size of eQVzz/h, for the isotope's tabulated quadrupole moment Q (Stone, IAEA, INDC(NDS)-0833, 2021). A site's number counts its element's sites in the structure's order.", "The remaining notes are on the crystal's structure and ground state.", "The gap of a halide in r²SCAN+rVV10 is typically 25 to 35% too narrow, by our tests."], "caution": "Some of these results are doubtful; see the notes after them.", "structure": {"cell": {"a": 7.767, "b": 8.753, "c": 14.169, "beta": 123.67}, "sites": [["Cs", "2a", 0, 0, 0], ["Cs", "4e", 0.2928, 0.0837, 0.7556], ["As", "2d", 0.5, 0, 0.5], ["Br", "4e", 0.1952, 0.0246, 0.2832], ["Br", "4e", 0.2466, 0.6508, 0.038], ["Br", "4e", 0.3993, 0.2325, 0.0471]], "relaxed_in": "r²SCAN+rVV10", "starting_structure": "a calculated one from the Alexandria database"}, "values": {"sites": {"Cs1": {"Vzz_1e21_V_per_m2": 3.32, "asymmetry": 0.73, "isotope": "133Cs", "quadrupole_coupling_size_MHz": 0.275, "highest_NQR_line_MHz": 0.056}, "Cs2": {"Vzz_1e21_V_per_m2": -4.4, "asymmetry": 0.35, "isotope": "133Cs", "quadrupole_coupling_size_MHz": 0.365, "highest_NQR_line_MHz": 0.077}, "As": {"Vzz_1e21_V_per_m2": 0.85, "asymmetry": 0.85, "isotope": "75As", "quadrupole_coupling_size_MHz": 6.36, "highest_NQR_line_MHz": 3.55}, "Br1": {"Vzz_1e21_V_per_m2": 29.2, "asymmetry": 0.08, "Vzz_axis": "towards a neighbouring As", "isotope": "79Br", "quadrupole_coupling_size_MHz": 218, "highest_NQR_line_MHz": 109}, "Br2": {"Vzz_1e21_V_per_m2": 29.5, "asymmetry": 0.08, "Vzz_axis": "towards a neighbouring As", "isotope": "79Br", "quadrupole_coupling_size_MHz": 220, "highest_NQR_line_MHz": 110}, "Br3": {"Vzz_1e21_V_per_m2": 29.8, "asymmetry": 0.14, "Vzz_axis": "towards a neighbouring As", "isotope": "79Br", "quadrupole_coupling_size_MHz": 223, "highest_NQR_line_MHz": 112}}}, "ground_state": {"method": "r²SCAN+rVV10", "program": "dft", "energy_above_hull_meV_per_atom": 70, "magnetic_order": "none"}, "notes_on_the_results": {"notes": ["By Löwdin's projections, Br1's p orbital along the axis of Vzz holds 1.59 electrons, and the two across it 1.88 each on average; Br2's p orbital along the axis of Vzz holds 1.59 electrons, and the two across it 1.87 each on average; Br3's p orbital along the axis of Vzz holds 1.59 electrons, and the two across it 1.88 each on average. These counts move charge from anions to cations, so they compare only between sites with like neighbours, and to about 0.03 electron. In our tests such counts followed large changes of a gradient, but not always those of about 10%.", "Where the asymmetry is near 1, Vzz's sign and axis say little.", "The remaining notes are on the crystal's structure and ground state.", "Learned potentials relaxed some other structures of this formula and put them higher, and DFT didn't calculate them, so one may still be lower."]}, "run_times": {"this_property": ["r²SCAN+rVV10 single point with electric field gradients (20 atoms, 60 k-points): 28 s on 16 vCPUs (Intel Xeon).", "r²SCAN+rVV10 single point (20 atoms, 60 k-points): 40 s on 16 vCPUs (Intel Xeon).", "Together these used 18 vCPU-minutes."]}}